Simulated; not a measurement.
{"material": "amorphous Nb₀.₉Ga₀.₁O₂.₄ on monolayer WS₂", "family": "amorphous insulators on monolayer channels", "design": {"channel": "WS2", "host": "Nb", "guest": "Ga", "share": 0.1, "nitrogen": 0}, "what": "one periodic stack of amorphous Nb₀.₉Ga₀.₁O₂.₄ and monolayer WS₂, with two interfaces", "formula": "Ga3Nb29W12H8O81S24", "method": "A stack is periodic, with one perfect trigonal prismatic sheet of 12 formula units between the two faces of a film of the insulator. The film was melted and quenched alone by the learned potential PET-MAD, with every mass set to 25 u, and four hydrogens on each face, which extra anions balance (two H₂O in an oxide). Restraints kept it within 21 Å, the anions apart, and each hydrogen on an anion near its face. That potential, with D3's dispersion, laid the sheet on the film and set the stack's height. Then r²SCAN+rVV10 relaxed its atoms for up to about eight steps at Γ, and r²SCAN at one other k-point lined up the sheet and the film's middle by the potentials at their atoms. The insulator's edges are medians over 6 cells of the glass alone, which PET-MAD quenched and r²SCAN relaxed. They are from PBE0 with 1/ε∞ of exact exchange, in one snapshot of PET-MAD's zero-point and 300 K vibrations. The sheet is cut from the 2H crystal, as r²SCAN+rVV10 relaxes that. Its edges are the free sheet's in HSE06, each moved as spin–orbit coupling moves r²SCAN's. The code is our DFT code, but for the crystal, the spin–orbit shifts and the glass's ε∞, which are VASP's.", "check_against_measurements": {"summary": "This method failed its check, against 20 barriers for holes by photoemission on MoS₂ and WS₂ of one or more layers. A change of insulator was 1.31 eV off (root mean square), where 0.5 was allowed and predicting no change gives 1.28. The values were 1.0 eV off, and the worst, one each of TiO₂ and ZnO, 2.5 eV. Three changes of channel on silica were 0.95 eV off, against 0.57. Six conduction edges by internal photoemission were from 0.4 eV too low to 1.4 eV too high. These figures are from before hydrogen was tethered to the anions in the melt. The channel's gap, which the barrier for electrons subtracts, is unchecked, as are the density, the permittivity and the bonds.", "properties": {}}, "caveats": ["The barriers rest on the dipoles of the film's faces, which the potential and the assumed amount of hydrogen set, and the standard errors leave that out. The potential feels no long-range field, and nothing keeps a film unpolarised. So a stack's barriers are for the film's middle, between faces whose own can differ by 2 eV. An insulator that is grown on a sheet may meet it quite differently, and its screening of the sheet's gap isn't included.", "A stack has a gap if r²SCAN gives it over 0.3 eV at its one k-point. The others are averaged in, and the mean is unsound if they are the majority.", "By our own rule, a cell is partly crystallised if its cations' strongest Bragg peak is over half a perfect crystal's. Glassy ones have 0.15 to 0.4 of it, and some lie between.", "The hybrid's gaps of these glasses can miss those of real films by about 2 eV either way. Silica's is 9.9 eV against a measured 8.9 (Afanas'ev and Stesmans, 2000).", "The quick quench leaves defects in some films, such as molecules of water, or silicon with under four anions."], "this_stack": {"electron_barrier_ev": -0.545, "hole_barrier_ev": 3.863, "r2scan_gap_at_one_k_point_ev": 0.902}, "mean_of_all_stacks": {"electron_barrier_ev": -0.02, "hole_barrier_ev": 3.338, "percent_with_a_gap": 100.0}, "partly_crystallised": false, "strongest_bragg_peak_of_the_cations": 0.277, "closest_pair_across_without_hydrogen": {"atoms": "S–O", "angstrom": 2.97}, "hydrogens_on_no_anion": 0, "oxygens_with_two_or_more_hydrogens": 2, "quench_ps": 13.8, "structure_from_learned_potential": {"lattice_angstrom": [[10.97, 0.0, 0.0], [-5.485, 9.5, 0.0], [0.0, 0.0, 23.619]], "sites_fractional": [["W", 0.1698, 0.6755, 0.0706], ["S", 0.8368, 0.3411, 0.0036], ["S", 0.837, 0.3425, 0.1363], ["W", 0.337, 0.0091, 0.0703], ["S", 0.0045, 0.6764, 0.0042], ["S", 0.0031, 0.6752, 0.1367], ["W", 0.17, 0.1753, 0.0702], ["S", 0.839, 0.8437, 0.0051], ["S", 0.8361, 0.8412, 0.1364], ["W", 0.3369, 0.5085, 0.0696], ["S", 0.0022, 0.1738, 0.0046], ["S", 0.0046, 0.1766, 0.1369], ["W", 0.5035, 0.8416, 0.0707], ["S", 0.1696, 0.5094, 0.0043], ["S", 0.1698, 0.5079, 0.1359], ["W", 0.5024, 0.3414, 0.069], ["S", 0.1699, 0.0083, 0.0043], ["S", 0.1712, 0.0099, 0.1367], ["W", 0.6701, 0.6756, 0.0696], ["S", 0.3351, 0.3415, 0.0034], ["S", 0.3373, 0.3428, 0.1356], ["W", 0.8367, 0.0089, 0.0713], ["S", 0.5035, 0.6758, 0.0038], ["S", 0.5032, 0.6743, 0.136], ["W", 0.6701, 0.1754, 0.0704], ["S", 0.3369, 0.8418, 0.0043], ["S", 0.3368, 0.8428, 0.1366], ["W", 0.8376, 0.5087, 0.0696], ["S", 0.5035, 0.1742, 0.0034], ["S", 0.5035, 0.1768, 0.1357], ["W", 0.0042, 0.8421, 0.0709], ["S", 0.6708, 0.5096, 0.0032], ["S", 0.6692, 0.5074, 0.1344], ["W", 0.0029, 0.3412, 0.07], ["S", 0.6705, 0.0081, 0.0052], ["S", 0.6689, 0.009, 0.1371], ["O", 0.0846, 0.0137, 0.5852], ["Nb", 0.6754, 0.6783, 0.4258], ["O", 0.5637, 0.274, 0.8398], ["Nb", 0.9594, 0.9309, 0.3294], ["O", 0.297, 0.4046, 0.5414], ["O", 0.6898, 0.1742, 0.7772], ["O", 0.8045, 0.8498, 0.5642], ["O", 0.2986, 0.6329, 0.6042], ["O", 0.7925, 0.6369, 0.4891], ["O", 0.0618, 0.8314, 0.3573], ["O", 0.5393, 0.5947, 0.6011], ["Nb", 0.6088, 0.2741, 0.6119], ["Nb", 0.6116, 0.9322, 0.6498], ["O", 0.7522, 0.6535, 0.2488], ["O", 0.8663, 0.7108, 0.7712], ["O", 0.2325, 0.5827, 0.2646], ["O", 0.7335, 0.6366, 0.6763], ["O", 0.7881, 0.9814, 0.6775], ["Nb", 0.9314, 0.971, 0.5079], ["O", 0.6622, 0.0085, 0.8805], ["O", 0.2642, 0.8518, 0.4285], ["Nb", 0.227, 0.9138, 0.5061], ["O", 0.6146, 0.9817, 0.4469], ["O", 0.6011, 0.203, 0.5312], ["O", 0.3947, 0.0397, 0.783], ["O", 0.2178, 0.9303, 0.6842], ["Nb", 0.7625, 0.3645, 0.8244], ["O", 0.3279, 0.2566, 0.756], ["O", 0.2964, 0.1084, 0.5157], ["O", 0.4001, 0.8066, 0.3527], ["O", 0.3171, 0.4544, 0.353], ["O", 0.0901, 0.2864, 0.7775], ["Nb", 0.0722, 0.6964, 0.3999], ["O", 0.2945, 0.5457, 0.8166], ["O", 0.8232, 0.0018, 0.3248], ["O", 0.9775, 0.9117, 0.2576], ["O", 0.5613, 0.8653, 0.574], ["Ga", 0.5337, 0.1964, 0.314], ["O", 0.1583, 0.792, 0.7941], ["O", 0.9751, 0.814, 0.8791], ["Nb", 0.9753, 0.6854, 0.8284], ["O", 0.0232, 0.6592, 0.6789], ["O", 0.5986, 0.6652, 0.7839], ["O", 0.8219, 0.8919, 0.4447], ["O", 0.6701, 0.1667, 0.3455], ["Nb", 0.0557, 0.862, 0.6327], ["O", 0.3567, 0.6722, 0.4841], ["O", 0.6565, 0.1177, 0.6141], ["O", 0.781, 0.9352, 0.7856], ["O", 0.793, 0.743, 0.3505], ["O", 0.9582, 0.313, 0.2939], ["Nb", 0.4311, 0.6517, 0.7641], ["O", 0.5139, 0.2125, 0.6835], ["Nb", 0.9093, 0.541, 0.5296], ["Nb", 0.2856, 0.2646, 0.3362], ["O", 0.7099, 0.4599, 0.5663], ["Nb", 0.8407, 0.1739, 0.3447], ["O", 0.0965, 0.5889, 0.867], ["Nb", 0.8243, 0.5455, 0.7073], ["O", 0.1391, 0.5891, 0.3651], ["O", 0.9195, 0.5044, 0.7733], ["O", 0.9184, 0.7037, 0.5871], ["O", 0.102, 0.114, 0.3558], ["O", 0.8203, 0.5249, 0.8696], ["O", 0.1441, 0.3389, 0.9001], ["O", 0.2961, 0.2554, 0.2636], ["Nb", 0.6541, 0.0013, 0.8077], ["O", 0.0935, 0.4061, 0.6788], ["O", 0.0201, 0.5283, 0.5859], ["O", 0.8994, 0.384, 0.4968], ["O", 0.5231, 0.6845, 0.2761], ["O", 0.2746, 0.6879, 0.7153], ["O", 0.5318, 0.713, 0.4018], ["O", 0.1942, 0.8417, 0.5775], ["O", 0.1916, 0.2313, 0.6454], ["O", 0.0705, 0.1799, 0.5098], ["O", 0.3621, 0.4958, 0.7088], ["O", 0.4346, 0.2803, 0.5943], ["Nb", 0.7119, 0.6473, 0.5637], ["Nb", 0.1398, 0.5762, 0.6526], ["O", 0.6423, 0.3876, 0.2946], ["O", 0.8799, 0.553, 0.3922], ["Nb", 0.4383, 0.8286, 0.4328], ["O", 0.8923, 0.3145, 0.8554], ["O", 0.9361, 0.2325, 0.4116], ["O", 0.4172, 0.9327, 0.5074], ["Nb", 0.0942, 0.4008, 0.8436], ["O", 0.4675, 0.8384, 0.7913], ["O", 0.58, 0.6476, 0.5022], ["O", 0.0606, 0.6801, 0.4841], ["Ga", 0.9517, 0.2508, 0.4877], ["Nb", 0.6166, 0.0434, 0.5283], ["O", 0.6669, 0.4132, 0.7557], ["O", 0.6235, 0.5136, 0.3899], ["O", 0.9313, 0.5678, 0.2833], ["Nb", 0.7756, 0.5518, 0.3251], ["Nb", 0.7628, 0.8118, 0.7249], ["O", 0.5715, 0.7618, 0.6941], ["Nb", 0.2121, 0.3189, 0.7158], ["Nb", 0.4833, 0.2307, 0.7632], ["Ga", 0.0531, 0.5041, 0.2936], ["O", 0.479, 0.9465, 0.6917], ["Nb", 0.3017, 0.8742, 0.7383], ["Nb", 0.4043, 0.599, 0.5499], ["O", 0.774, 0.3947, 0.6569], ["O", 0.0564, 0.9147, 0.4803], ["O", 0.4519, 0.0762, 0.2566], ["Nb", 0.3665, 0.6324, 0.321], ["Nb", 0.2525, 0.2181, 0.5683], ["O", 0.4098, 0.2097, 0.3629], ["O", 0.8116, 0.0883, 0.5219], ["O", 0.9479, 0.8841, 0.6875], ["O", 0.7159, 0.761, 0.8925], ["H", 0.3748, 0.0871, 0.2434], ["H", 0.723, 0.5944, 0.2148], ["H", 0.6229, 0.7266, 0.2826], ["H", 0.8378, 0.7445, 0.24], ["H", 0.702, 0.8412, 0.8961], ["H", 0.8826, 0.8061, 0.8898], ["H", 0.6745, 0.7182, 0.8562], ["H", 0.1934, 0.6639, 0.8656]]}, "structure_after_r2scan": {"lattice_angstrom": [[10.97, 0.0, 0.0], [-5.485, 9.5, 0.0], [0.0, 0.0, 23.619]], "sites_fractional": [["W", 0.1538, 0.6897, 0.0708], ["S", 0.82, 0.3557, 0.004], ["S", 0.8207, 0.3566, 0.1373], ["W", 0.3205, 0.023, 0.0707], ["S", 0.9877, 0.6904, 0.0043], ["S", 0.9873, 0.6892, 0.1375], ["W", 0.1538, 0.1899, 0.0709], ["S", 0.8221, 0.8585, 0.0056], ["S", 0.8199, 0.8556, 0.1377], ["W", 0.3204, 0.5228, 0.0703], ["S", 0.9855, 0.1879, 0.0049], ["S", 0.9882, 0.1907, 0.1379], ["W", 0.4871, 0.8563, 0.0711], ["S", 0.1533, 0.5232, 0.0042], ["S", 0.1533, 0.5223, 0.1367], ["W", 0.4858, 0.3554, 0.0701], ["S", 0.1536, 0.0229, 0.0044], ["S", 0.1549, 0.0238, 0.1375], ["W", 0.6537, 0.6903, 0.0705], ["S", 0.3199, 0.3557, 0.0038], ["S", 0.3205, 0.357, 0.1369], ["W", 0.8204, 0.0235, 0.0721], ["S", 0.4874, 0.6905, 0.004], ["S", 0.4865, 0.6889, 0.137], ["W", 0.6536, 0.1897, 0.071], ["S", 0.3207, 0.8562, 0.0043], ["S", 0.3202, 0.8562, 0.1374], ["W", 0.8213, 0.523, 0.0703], ["S", 0.4872, 0.1891, 0.0039], ["S", 0.4866, 0.1904, 0.1368], ["W", 0.9879, 0.8567, 0.0714], ["S", 0.654, 0.5234, 0.0039], ["S", 0.6528, 0.5216, 0.1356], ["W", 0.9867, 0.3558, 0.0706], ["S", 0.6544, 0.0229, 0.0052], ["S", 0.6529, 0.0233, 0.1381], ["O", 0.089, 0.0033, 0.5856], ["Nb", 0.6812, 0.6734, 0.4279], ["O", 0.5675, 0.2756, 0.8406], ["Nb", 0.9676, 0.9271, 0.3307], ["O", 0.3014, 0.3954, 0.5394], ["O", 0.6982, 0.194, 0.7719], ["O", 0.8061, 0.8424, 0.567], ["O", 0.2974, 0.6222, 0.6021], ["O", 0.7979, 0.6334, 0.4923], ["O", 0.0678, 0.8216, 0.3568], ["O", 0.5365, 0.5866, 0.6031], ["Nb", 0.6114, 0.2687, 0.6124], ["Nb", 0.6223, 0.9298, 0.6491], ["O", 0.7624, 0.6493, 0.2519], ["O", 0.8643, 0.7092, 0.7689], ["O", 0.241, 0.5722, 0.2646], ["O", 0.7422, 0.639, 0.6694], ["O", 0.8003, 0.9741, 0.6708], ["Nb", 0.9354, 0.964, 0.5104], ["O", 0.6494, 0.022, 0.8704], ["O", 0.2678, 0.8435, 0.4288], ["Nb", 0.227, 0.9025, 0.5063], ["O", 0.6185, 0.9768, 0.4465], ["O", 0.6044, 0.2002, 0.5312], ["O", 0.4249, 0.0347, 0.785], ["O", 0.2341, 0.9262, 0.682], ["Nb", 0.766, 0.3687, 0.8258], ["O", 0.331, 0.245, 0.7544], ["O", 0.2979, 0.1006, 0.5169], ["O", 0.4064, 0.7988, 0.3527], ["O", 0.3292, 0.4501, 0.3538], ["O", 0.0866, 0.2736, 0.7756], ["Nb", 0.0801, 0.6875, 0.3981], ["O", 0.2933, 0.5304, 0.8116], ["O", 0.8288, 0.9931, 0.3272], ["O", 0.9819, 0.9034, 0.2593], ["O", 0.5627, 0.8616, 0.5737], ["Ga", 0.5427, 0.1909, 0.3173], ["O", 0.1643, 0.7988, 0.7916], ["O", 0.9767, 0.8202, 0.8732], ["Nb", 0.981, 0.6876, 0.8274], ["O", 0.0252, 0.6547, 0.6791], ["O", 0.603, 0.6589, 0.7813], ["O", 0.8222, 0.8855, 0.4484], ["O", 0.6813, 0.1636, 0.3492], ["Nb", 0.0609, 0.8526, 0.6344], ["O", 0.3618, 0.6681, 0.4845], ["O", 0.6561, 0.1125, 0.6144], ["O", 0.7584, 0.9359, 0.7785], ["O", 0.8026, 0.7381, 0.3552], ["O", 0.9657, 0.3041, 0.2949], ["Nb", 0.4333, 0.6418, 0.7612], ["O", 0.5193, 0.2059, 0.6842], ["Nb", 0.9092, 0.5374, 0.5265], ["Nb", 0.3002, 0.2602, 0.3378], ["O", 0.7124, 0.4553, 0.5677], ["Nb", 0.8494, 0.1673, 0.3463], ["O", 0.1012, 0.5903, 0.8614], ["Nb", 0.8234, 0.5438, 0.7072], ["O", 0.1489, 0.5792, 0.3653], ["O", 0.9197, 0.5067, 0.773], ["O", 0.9276, 0.7012, 0.5864], ["O", 0.1136, 0.1095, 0.3549], ["O", 0.828, 0.5331, 0.8694], ["O", 0.1415, 0.334, 0.8973], ["O", 0.3216, 0.2531, 0.266], ["Nb", 0.6284, 0.007, 0.7985], ["O", 0.0945, 0.4033, 0.6794], ["O", 0.0162, 0.519, 0.585], ["O", 0.9014, 0.3787, 0.4959], ["O", 0.5323, 0.6747, 0.2766], ["O", 0.2819, 0.6873, 0.7109], ["O", 0.5372, 0.7065, 0.4039], ["O", 0.2006, 0.8316, 0.5778], ["O", 0.1882, 0.2234, 0.6447], ["O", 0.0716, 0.1719, 0.5131], ["O", 0.3636, 0.4858, 0.7052], ["O", 0.4371, 0.2742, 0.5955], ["Nb", 0.7137, 0.6416, 0.5688], ["Nb", 0.138, 0.5689, 0.6496], ["O", 0.6522, 0.3833, 0.2989], ["O", 0.8862, 0.5475, 0.3974], ["Nb", 0.4431, 0.822, 0.4322], ["O", 0.8931, 0.3161, 0.8547], ["O", 0.9469, 0.2262, 0.4133], ["O", 0.4209, 0.9307, 0.5067], ["Nb", 0.0937, 0.3941, 0.8404], ["O", 0.4527, 0.8156, 0.7923], ["O", 0.5846, 0.6394, 0.5051], ["O", 0.0672, 0.6774, 0.4842], ["Ga", 0.9538, 0.2443, 0.4891], ["Nb", 0.6175, 0.0385, 0.5279], ["O", 0.6639, 0.4178, 0.7556], ["O", 0.631, 0.5084, 0.3927], ["O", 0.9423, 0.5622, 0.2893], ["Nb", 0.7848, 0.5481, 0.3283], ["Nb", 0.7673, 0.812, 0.7254], ["O", 0.5769, 0.757, 0.6919], ["Nb", 0.2136, 0.3098, 0.7156], ["Nb", 0.4916, 0.2274, 0.7636], ["Ga", 0.0627, 0.4947, 0.2935], ["O", 0.5091, 0.9538, 0.7008], ["Nb", 0.3107, 0.8668, 0.7384], ["Nb", 0.4063, 0.5895, 0.549], ["O", 0.7749, 0.3916, 0.6586], ["O", 0.0602, 0.911, 0.4795], ["O", 0.4637, 0.0661, 0.2617], ["Nb", 0.3764, 0.6248, 0.3203], ["Nb", 0.2546, 0.2092, 0.5685], ["O", 0.4216, 0.2055, 0.3678], ["O", 0.8131, 0.082, 0.5227], ["O", 0.9604, 0.8825, 0.6899], ["O", 0.7246, 0.7747, 0.8873], ["H", 0.3968, 0.0835, 0.2419], ["H", 0.7286, 0.5922, 0.2172], ["H", 0.6329, 0.7129, 0.2735], ["H", 0.8485, 0.7403, 0.2429], ["H", 0.7088, 0.8538, 0.8901], ["H", 0.8848, 0.8161, 0.8842], ["H", 0.6762, 0.7242, 0.853], ["H", 0.1991, 0.6631, 0.864]]}, "definitions": "The barrier for holes is the channel's valence edge less the insulator's, and that for electrons is the insulator's conduction edge less the channel's. By our own rule, the glass's valence edge passes over one filled level for every 20 anions, which in oxides usually puts it 0.2 to 0.7 eV under the highest, and with nitrogen can put it further. Its conduction edge passes over up to as many empty levels that are spread over fewer than ten atoms.", "run_times": ["r²SCAN and HSE06 on the channel in our DFT code, 2 runs (3 to 12 atoms): 22 to 28 s each on 16 vCPUs (AMD EPYC, Intel Xeon).", "melt, quench and vibrations of the glass with PET-MAD, 6 runs (102 atoms): 2,081 to 2,597 s each on 4 vCPUs (AMD EPYC).", "r²SCAN relaxation of the glass in our DFT code, 6 runs (102 atoms): 242 to 1,016 s each on 16 vCPUs (AMD EPYC, Intel Xeon).", "levels of the glass in our DFT code, once with HSE06 and twice with dielectric-dependent PBE0, 6 runs (102 atoms): 358 to 429 s each on 16 vCPUs (AMD EPYC).", "melt and quench of the film with PET-MAD, 16 runs (121 atoms): 772 to 2,103 s each on 4 vCPUs (AMD EPYC, Intel Xeon).", "relaxation of the sheet on the film with PET-MAD and D3, 16 runs (157 atoms): 383 to 589 s each on 4 vCPUs (AMD EPYC, Intel Xeon).", "r²SCAN+rVV10 relaxation of the stack in our DFT code, 16 runs (157 atoms): 59 to 190 s each on 16 vCPUs (AMD EPYC, Intel Xeon)."]}